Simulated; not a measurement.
{"formula": "K4TeO5", "space_group": "I4", "property": "spin–orbit splittings at the band edges", "method": {"name": "r²SCAN with spin–orbit coupling", "program": "dft", "known_error": "In our tests on 11 semiconductors with no atom heavier than tellurium, r²SCAN's split-off energies were typically 5% under the measured ones (in Carrier and Wei, arXiv:cond-mat/0403409), while its gaps are usually too narrow, and its spin splittings have had only one test against measurement (Sakano et al., arXiv:1205.3005)."}, "notes": ["The bands, and so the gap, were made self-consistent with spin–orbit coupling, with no atom moved.", "Coordinates of k are in the reciprocal axes of the conventional cell.", "The remaining notes are on the crystal's structure and ground state.", "The gap in r²SCAN is typically 20 to 30% too narrow, by our tests."], "values": {"r²SCAN_gap_without_the_coupling_eV": 2.34, "r²SCAN_gap_with_the_coupling_eV": 2.35, "valence_top_at": "zone-boundary point k = (1, 0, 0)", "conduction_bottom_at": "Γ", "valence_spin_splitting_meV": 0, "valence_spin_splitting_coefficient_α_eV_Å": "under 0.05", "conduction_spin_splitting_meV": 0, "conduction_spin_splitting_coefficient_α_eV_Å": "under 0.05"}, "structure": {"cell": {"a": 7.995, "c": 5.589}, "sites": [["K", "8c", 0.0902, 0.2994, 0], ["Te", "2a", 0, 0, 0.4638], ["O", "2a", 0, 0, 0.1313], ["O", "8c", 0.0745, 0.2243, 0.5245]], "relaxed_in": "r²SCAN", "starting_structure": "a calculated one from the Open Quantum Materials Database"}, "ground_state": {"method": "r²SCAN", "program": "dft", "energy_above_hull_meV_per_atom": 0, "magnetic_order": "none"}, "notes_on_the_results": {"notes": ["Without the coupling, neither edge is a threefold level that lies clear of the other bands, so no split-off energy is given.", "Spins at the valence edge: the band's two branches lie within 1 meV of each other. Near the zone-boundary point k = (1, 0, 0) they have no splitting that is linear in k, or one with a coefficient under 0.05 eV Å.", "Spins at the conduction edge: the band's two branches lie within 1 meV of each other. Near Γ they have no splitting that is linear in k, or one with a coefficient under 0.05 eV Å. The fit gives about 0.024, which is too small to be resolved here."]}, "run_times": {"this_property": ["r²SCAN+SOC single point with band energies (10 atoms, 48 k-points, with a search for the band edges over many further k-points): 22 s on 16 vCPUs (Intel Xeon)."]}}